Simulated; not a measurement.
{"formula": "CaRu3O12", "space_group": "R3c", "property": "Mössbauer parameters", "of": {"nucleus": "99Ru"}, "method": {"name": "r²SCAN", "program": "dft", "known_error": "In our tests its isomer shifts missed 11 measured ones by 0.06 mm/s on average, of a range of 1.9."}, "notes": ["The parameters are for atoms at rest. Velocities are for the γ ray of 89.4 keV. The coupling is eQVzz, for the excited level's tabulated quadrupole moment Q of +231 mb (Stone, IAEA, INDC(NDS)-0833, 2021).", "The hyperfine field rests on the calculated magnetic order, leaves out its orbital and dipolar parts, which can be as large, and isn't given as a value. In our tests on two oxides, with parallel spins, it was 0.9 and 2.9 times the measured one.", "The isomer shift is against Ru metal, from the density at the nucleus by a straight line that is fitted to the measured shifts of 11 sites. Four of those are complex ions, which we calculated in salts of our own choice. We haven't compared this nucleus's calculated couplings with measured ones.", "The gradients are those of the magnetic state, whose order, uneven filling of the orbitals or slight distortion can give a site a gradient or an asymmetry that the structure's symmetry forbids.", "The gradient at Ru depends on how its open d shell is filled, which spin–orbit coupling, left out here, can change. In our tests on four salts of Fe with nearly degenerate d orbitals, the splittings were mostly 1.6 to 3 times too large.", "The remaining notes are on the crystal's structure and ground state.", "Without a U, r²SCAN can turn an insulating oxide or halide with moments into a metal.", "r²SCAN can give a metal moments that are too large, or that the real one lacks, and can choose the wrong order."], "structure": {"cell": {"a": 9.501, "c": 22.873}, "sites": [["Ca", "6a", 0, 0, 0], ["Ru", "18b", 0.0457, 0.3056, 0.3717], ["O", "18b", 0.0398, 0.2067, 0.4357], ["O", "18b", 0.1322, 0.4279, 0.7101], ["O", "18b", 0.161, 0.4873, 0.9824], ["O", "18b", 0.2073, 0.1084, 0.6907]], "relaxed_in": "r²SCAN", "starting_structure": "a calculated one from the Alexandria database"}, "values": {"sites": {"Ru": {"isomer_shift_mm_per_s": 0.85, "quadrupole_coupling_mm_per_s": 0.63, "Vzz_1e21_V_per_m2": 8.14, "asymmetry": 0.6, "Vzz_axis": "at 57° to its shortest bond (to O)", "contact_hyperfine_field_T": null}}}, "ground_state": {"method": "r²SCAN", "program": "dft", "energy_above_hull_meV_per_atom": 134, "magnetic_order": "ferromagnetic"}, "notes_on_the_results": {"notes": ["At Ru the calculation gives a contact hyperfine field of −11.8 T, counted as positive along the crystal's net spin moment.", "By Löwdin's projections, Ru's d orbitals hold 5.82 electrons, and dxy + dx²−y² − (dxz + dyz)/2 − dz² is +0.16, with z along the axis of Vzz. These counts move charge from anions to cations, so they compare only between sites with like neighbours, and to about 0.03 electron. A positive imbalance makes Vzz more positive, but uneven p orbitals, which aren't counted, often outweigh it.", "The remaining notes are on the crystal's structure and ground state.", "The ground state's Fermi level lies about 0.3 eV above a gap of about 2.4 eV, with 4 electrons between them for every 32 atoms."]}, "run_times": {"this_property": ["r²SCAN single point with electric field gradients, 2 runs (32 atoms, spin-polarised): 66 s (108 k-points) and 1.9 min (6×6×6 k-mesh) on 16 vCPUs (AMD EPYC).", "r²SCAN single point (32 atoms, 196 k-points, spin-polarised): 2.2 min on 16 vCPUs (AMD EPYC).", "Together these used 83 vCPU-minutes."]}}